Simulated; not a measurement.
{"formula": "RbPHSe3", "space_group": "C2/m", "property": "effective masses", "method": {"name": "r²SCAN+rVV10 without spin–orbit coupling or phonons, as the bare bands' conductivity masses, averaged over each edge's carriers at 300 K", "program": "The DFT code and BoltzTraP2 26.3.1", "known_error": "In our tests against HSE06 with spin–orbit coupling, r²SCAN's mean masses were 8% off for the electrons of 12 semiconductors and 13% off for the holes of nine, which were mostly too light."}, "notes": ["A carrier's mass is the harmonic mean over directions.", "The distance to the next band is the least at one k-point, among the states within 0.1 eV of the edge.", "Coordinates of k are in the reciprocal axes of the conventional cell.", "The remaining notes are on the crystal's structure and ground state.", "The gap in r²SCAN+rVV10 is typically 20 to 30% too narrow, by our tests."], "structure": {"cell": {"a": 12.679, "b": 7.364, "c": 6.853, "beta": 102.93}, "sites": [["Rb", "4i", 0.1932, 0, 0.7028], ["P", "4i", 0.4763, 0, 0.3304], ["H", "4g", 0, 0.2638, 0], ["Se", "4i", 0.3039, 0, 0.2323], ["Se", "8j", 0.058, 0.2518, 0.2585]], "relaxed_in": "r²SCAN+rVV10", "starting_structure": "a calculated one from the Alexandria database"}, "values": {"electron_mass_mₑ": 0.41, "electron_masses_by_direction_mₑ": {"along b": 0.27, "at 2° from a": 0.3, "at 2° from the normal to the ab plane": 2.7}, "electron_density_of_states_mass_mₑ": 0.57, "effective_density_of_conduction_states_at_300_K_per_cm3": 1.1e+19, "conduction_bottom_at": "Γ", "distance_to_the_next_conduction_band_eV": 0.09, "hole_mass_mₑ": 0.92, "hole_masses_by_direction_mₑ": {"along a": 0.6, "along b": 0.64, "normal to the ab plane": 45}, "hole_density_of_states_mass_mₑ": 2.0, "effective_density_of_valence_states_at_300_K_per_cm3": 7.3e+19, "valence_top_at": "zone-boundary point k = (0, 0, 0.5)", "distance_to_the_next_valence_band_eV": 0.23}, "ground_state": {"method": "r²SCAN+rVV10", "program": "dft", "energy_above_hull_meV_per_atom": 2, "magnetic_order": "none"}, "run_times": {"this_property": ["r²SCAN+rVV10 single point with band energies, 6 runs (12 atoms, 30 k-points): from 9 s (bands at 55 k-points) to 31 s (bands at 320 k-points) on 16 vCPUs, summing to 1.8 min.", "BoltzTraP2, band interpolation and Boltzmann transport (12 atoms, 5 bands, 692 irreducible k-points): 25 s on 4 vCPUs (AMD EPYC).", "Together these used 30 vCPU-minutes."]}}